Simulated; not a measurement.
{"formula": "La8CoRhPt2", "space_group": "P2/m", "property": "orbital make-up of the electronic states", "method": {"name": "r²SCAN, with Löwdin's projections of the states", "program": "our DFT code", "known_error": "In our tests on 61 crystals, our DFT code and VASP agreed within 0.05 eV on a centre and 1 point on a share nine times in ten, but another choice of orbitals often changes a share by 10 to 60% of itself, and typically moves a centre by 0.1 eV, or by 0.3 for an early metal's d and 0.7 for a metal's p."}, "notes": ["Our DFT code projects the states on free atoms' orbitals, made orthogonal by Löwdin's method, and our own script averages over energy, so counts and shares are approximate.", "A shell's centre is the mean energy of the middle 80% of its filled states, over all its element's atoms, and its marks are the means around their 10% and 90% points. Its count includes its share of the bonds, so a formally empty shell has one too.", "Energies are from the Fermi level, and states are counted down to −12 eV, or −17 for La 5d. A shell may have gaps between its marks, so its centre is a mean and needn't be a level. Weight in a distant band can pull a mark far out, and the centre too.", "Densities of states are of both spins, and are converged to about 5%, except beside narrow peaks and in dips. Those at the Fermi level are averaged over about 0.1 eV, so beside a steep edge they take in its tail.", "The rest of the states lies in shells that aren't named, such as most elements' outer s, or in no orbital, as between the atoms. Most metals' empty p shells aren't projected on, so their neighbours' counts and shares take in part of that weight.", "The d shell of La is wide enough to take in part of the neighbours' states, so its weight in the filled states and at the Fermi level can be too high.", "The f shell of La is empty in the free atom, so its count is mixed in from other states, and its weight in the filled states and at the Fermi level depends much on the projection.", "These states are calculated without spin–orbit coupling, which would split Pt 5d.", "The remaining notes are on the crystal's structure and ground state.", "r²SCAN puts the magnetic metals Cr, Fe and Co too low in energy beside many of their compounds, so one that has been made can seem unstable, most of all where that element is among its competing phases."], "structure": {"cell": {"a": 6.458, "b": 8.645, "c": 6.961, "beta": 91.27}, "sites": [["La", "2m", 0.3718, 0, 0.2487], ["La", "2n", 0.3807, 0.5, 0.2495], ["La", "4o", 0.1261, 0.2408, 0.776], ["Co", "1a", 0, 0, 0], ["Rh", "1b", 0, 0.5, 0], ["Pt", "2l", 0.5, 0.2498, 0.5]], "relaxed_in": "r²SCAN", "starting_structure": "a calculated one from the Alexandria database"}, "values": {"filled_shells": {"La 5d": {"electrons_per_atom": 2.1, "centre_eV": -1.75, "lower_mark_eV": -4.0, "upper_mark_eV": -0.2}, "La 4f": {"electrons_per_atom": 0.2, "centre_eV": -2.04, "lower_mark_eV": -4.0, "upper_mark_eV": -0.2}, "Co 3d": {"electrons_per_atom": 7.9, "centre_eV": -1.78, "lower_mark_eV": -2.1, "upper_mark_eV": -1.4}, "Rh 4d": {"electrons_per_atom": 8.3, "centre_eV": -2.85, "lower_mark_eV": -3.2, "upper_mark_eV": -2.4}, "Pt 5d": {"electrons_per_atom": 8.8, "centre_eV": -3.94, "lower_mark_eV": -4.3, "upper_mark_eV": -3.5}}, "states_at_the_fermi_level_per_eV_per_atom": 0.72, "mean_states_per_eV_per_atom_in_ranges_from_the_fermi_level": {"−1.5 to 0 eV": 0.76, "−0.3 to 0 eV": 0.85, "0 to 0.3 eV": 0.83, "0 to 1.5 eV": 1.44}, "shares_at_the_fermi_level_percent": {"La 5d": 72, "La 4f": 7, "Co 3d": 3, "Pt 5d": 2, "Rh 4d": 1, "the rest": 15}, "states_at_the_fermi_level_per_eV_per_atom_of_its_element": {"La 5d": 0.77, "La 4f": 0.075, "Co 3d": 0.24, "Rh 4d": 0.12, "Pt 5d": 0.079}}, "ground_state": {"method": "r²SCAN", "program": "our DFT code", "energy_above_hull_meV_per_atom": 86, "magnetic_order": "none"}, "notes_on_the_results": {"notes": ["Within 1.5 eV of the Fermi level the density of states, per eV and atom and averaged over about 0.1 eV, is highest (1.99) at the upper end of that range. Within 1.5 eV of the Fermi level it is lowest (0.46) at −0.75 eV."]}, "run_times": {"this_property": ["Our DFT code, r²SCAN single point with density of states (12 atoms, 120 k-points, 800-point k-mesh for the density of states): 57 s on 16 vCPUs (AMD EPYC)."]}}